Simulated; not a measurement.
{"formula": "MgZrMoO6", "space_group": "P4_2nm", "property": "phonon spectrum", "method": {"name": "harmonic phonons by finite displacements in r²SCAN", "program": "Our DFT code for the forces and phonopy 4.13 for the interpolation, with our own scripts for the force constants and sums", "known_error": "In our tests of r²SCAN, 11 of 136 crystals with a measured structure had an imaginary mode, and in 7 crystals whose lowest mode was at 20i to 73i cm⁻¹, VASP's lay within 9 cm⁻¹ of it."}, "notes": ["The force constants are from frozen waves at 6 distinct wavevectors, on a superlattice that is at least 9 Å across.", "The LO–TO splitting is from Born charges and ε∞ found by perturbation theory in our DFT code with r²SCAN.", "The zone's boundary is listed only where a wave doubles the cell.", "The dispersion's lines are in the reciprocal axes of the conventional cell, and run from Γ up to the wave that doubles the primitive cell. A point with * is interpolated, which is least sure for the lowest branches, and can make a real mode imaginary. At ζ = 0 the longitudinal modes have their shift for that direction. On a superlattice under 10 Å across, a low mode with * can be off by half or more, as one was in our test of HfVGe.", "A negative frequency is an imaginary one.", "The remaining notes are on the crystal's structure and ground state.", "The gap in r²SCAN is typically 20 to 30% too narrow, by our tests."], "caution": "Some of these results are doubtful; see the notes after them.", "structure": {"cell": {"a": 4.747, "c": 9.249}, "sites": [["Mg", "2a", 0, 0, 0], ["Zr", "2a", 0, 0, 0.332], ["Mo", "2a", 0, 0, 0.6672], ["O", "4c", 0.1907, 0.1907, 0.5159], ["O", "4c", 0.1907, 0.1907, 0.8224], ["O", "4c", 0.2125, 0.2125, 0.1694]], "relaxed_in": "r²SCAN", "starting_structure": "a calculated one from the Alexandria database"}, "values": {"has_imaginary_modes": true, "most_imaginary_frequency_cm-1": -64, "most_imaginary_at": "M", "highest_frequency_cm-1": 849, "optical_frequencies_at_gamma_cm-1": [-62, -62, 125, 140, 140, 152, 165, 165, 184, 216, 227, 227, 245, 251, 251, 259, 285, 285, 297, 297, 312, 338, 340, 340, 362, 377, 397, 397, 402, 409, 409, 418, 427, 447, 447, 460, 488, 488, 504, 504, 524, 526, 570, 591, 594, 594, 642, 665, 766, 829, 849], "frequencies_at_zone_boundary_cm-1": {"M": [-64, -64, 69, 69, 113, 113, 122, 122, 160, 160, 231, 231, 237, 237, 244, 244, 251, 251, 280, 280, 281, 281, 350, 350, 355, 355, 357, 357, 359, 359, 377, 377, 388, 388, 431, 431, 447, 447, 459, 459, 488, 488, 491, 491, 531, 531, 610, 610, 674, 674, 761, 761, 820, 820], "A": [-51, -51, 69, 69, 116, 116, 147, 172, 174, 174, 229, 229, 234, 237, 237, 238, 240, 248, 249, 254, 258, 258, 338, 352, 353, 353, 357, 366, 379, 379, 390, 390, 400, 413, 428, 428, 435, 437, 461, 461, 478, 490, 490, 503, 527, 527, 609, 609, 669, 677, 760, 762, 818, 821], "Z": [-50, -50, 60, 60, 98, 98, 143, 143, 143, 143, 198, 198, 203, 203, 235, 235, 244, 244, 273, 273, 289, 289, 327, 327, 331, 331, 385, 385, 401, 401, 403, 403, 417, 417, 439, 439, 449, 449, 486, 486, 502, 502, 524, 524, 578, 578, 595, 595, 629, 629, 771, 771, 845, 845], "X": [50, 50, 121, 121, 146, 146, 157, 157, 169, 169, 186, 186, 224, 224, 238, 238, 249, 249, 276, 276, 292, 292, 304, 304, 338, 338, 371, 371, 385, 385, 397, 397, 407, 407, 422, 422, 435, 435, 485, 485, 502, 502, 532, 532, 562, 562, 638, 638, 654, 654, 772, 772, 827, 827], "R": [65, 65, 111, 111, 149, 149, 154, 154, 178, 178, 204, 204, 220, 220, 228, 228, 237, 237, 265, 265, 298, 298, 304, 304, 320, 320, 374, 374, 383, 383, 401, 401, 414, 414, 426, 426, 446, 446, 477, 477, 498, 498, 534, 534, 563, 563, 638, 638, 652, 652, 775, 775, 823, 823]}, "dispersion_cm-1": {"(ζ, 0, 0)": {"ζ = 0": [-62, -59, 0, 0, 0, 125, 140, 152, 159, 165, 179, 184, 216, 227, 237, 245, 251, 259, 282, 285, 295, 297, 312, 332, 338, 340, 362, 373, 377, 397, 397, 402, 409, 418, 423, 427, 447, 460, 466, 488, 490, 504, 524, 526, 570, 587, 591, 594, 642, 665, 766, 795, 829, 849], "ζ = 1/4*": [-23, 52, 68, 95, 114, 144, 149, 152, 162, 162, 177, 183, 214, 217, 242, 248, 249, 264, 274, 279, 294, 300, 307, 322, 324, 355, 361, 365, 384, 393, 400, 402, 410, 414, 416, 428, 436, 442, 482, 484, 496, 505, 519, 526, 567, 574, 612, 616, 656, 665, 752, 796, 826, 840], "ζ = 1/2": [50, 50, 121, 121, 146, 146, 157, 157, 169, 169, 186, 186, 224, 224, 238, 238, 249, 249, 276, 276, 292, 292, 304, 304, 338, 338, 371, 371, 385, 385, 397, 397, 407, 407, 422, 422, 435, 435, 485, 485, 502, 502, 532, 532, 562, 562, 638, 638, 654, 654, 772, 772, 827, 827]}, "(ζ, ζ, 0)": {"ζ = 0": [-62, -59, 0, 0, 0, 125, 140, 152, 159, 165, 179, 184, 216, 227, 237, 245, 251, 259, 282, 285, 295, 297, 312, 332, 338, 340, 362, 373, 377, 397, 397, 402, 409, 418, 423, 427, 447, 460, 466, 488, 490, 504, 524, 526, 570, 587, 591, 594, 642, 665, 766, 795, 829, 849], "ζ = 1/4*": [-33, 52, 74, 89, 127, 133, 151, 158, 162, 171, 181, 200, 223, 224, 236, 250, 262, 269, 270, 277, 284, 288, 309, 310, 349, 356, 359, 365, 372, 383, 394, 395, 401, 411, 418, 433, 437, 454, 458, 474, 499, 512, 517, 519, 544, 557, 601, 634, 641, 680, 753, 797, 822, 836], "ζ = 1/2": [-64, -64, 69, 69, 113, 113, 122, 122, 160, 160, 231, 231, 237, 237, 244, 244, 251, 251, 280, 280, 281, 281, 350, 350, 355, 355, 357, 357, 359, 359, 377, 377, 388, 388, 431, 431, 447, 447, 459, 459, 488, 488, 491, 491, 531, 531, 610, 610, 674, 674, 761, 761, 820, 820]}, "(0, 0, ζ)": {"ζ = 0": [-62, -62, 0, 0, 0, 125, 140, 140, 152, 165, 165, 184, 216, 227, 227, 251, 251, 259, 285, 285, 297, 297, 302, 312, 340, 340, 362, 377, 397, 397, 402, 409, 409, 418, 427, 447, 447, 458, 488, 488, 504, 504, 524, 524, 570, 588, 594, 594, 616, 642, 766, 775, 841, 849], "ζ = 1/4*": [-57, -57, 36, 36, 77, 122, 122, 129, 162, 165, 178, 178, 222, 222, 239, 240, 240, 241, 281, 287, 287, 300, 312, 312, 338, 338, 373, 383, 398, 398, 407, 407, 407, 424, 424, 448, 448, 452, 487, 487, 503, 503, 524, 524, 573, 585, 595, 595, 620, 638, 767, 774, 842, 848], "ζ = 1/2": [-50, -50, 60, 60, 98, 98, 143, 143, 143, 143, 198, 198, 203, 203, 235, 235, 244, 244, 273, 273, 289, 289, 327, 327, 331, 331, 385, 385, 401, 401, 403, 403, 417, 417, 439, 439, 449, 449, 486, 486, 502, 502, 524, 524, 578, 578, 595, 595, 629, 629, 771, 771, 845, 845]}}, "density_of_states": {"bin_width_cm-1": 50, "percent_of_modes": [1, 3, 7, 8, 10, 9, 7, 11, 12, 7, 6, 3, 4, 3, 0, 4, 4], "percent_imaginary": 1.1}, "mean_frequency_cm-1": null, "zero_point_energy_meV_per_atom": null, "vibrational_entropy_J_per_K_mol_atoms": null, "isochoric_heat_capacity_J_per_K_mol_atoms": null}, "ground_state": {"method": "r²SCAN", "program": "our DFT code", "energy_above_hull_meV_per_atom": 105, "magnetic_order": "none"}, "notes_on_the_results": {"notes": ["There are imaginary modes at 4 of the 6 wavevectors that were calculated. The lowest calculated mode is 64i cm⁻¹ at M. It has 57% of its kinetic energy on Zr and 40% on Mo, and moves the atoms mostly perpendicular to c. Zr moves furthest. So the crystal would distort at 0 K, unless zero-point motion prevents it. Heat can make such a structure stable, which harmonic phonons can't show.", "The optical frequencies at Γ are without the shift of the longitudinal modes, which takes none above the highest.", "The sums over the modes don't count as values, since they need every mode to be real. With every imaginary mode, which is 1.1% of all, taken as a real one of the same size, the sums over the zone give a mean frequency of 372 cm⁻¹, a zero-point energy of 69.3 meV per atom, and at 298 K an entropy of 18.5 and a heat capacity of 18.8 J/(K·mol of atoms). The lowest gap in the spectrum runs from 682 to 751 cm⁻¹."]}, "run_times": {"this_property": ["Our DFT code, r²SCAN single point (18 atoms, 128 k-points): 27 s on 4 vCPUs (Intel Xeon).", "Our DFT code, r²SCAN single point, 74 runs: from 6 s (18 atoms, 128 k-points) to 40 s (36 atoms, 64 k-points) on 16 vCPUs, summing to 24 min.", "Our DFT code, r²SCAN DFPT permittivity and Born charges with their ground state (18 atoms, 64 k-points, further k-points of its own for the field's response): 13 s on 16 vCPUs (Intel Xeon).", "phonopy, phonon spectrum and thermal properties from given force constants (18 atoms): 5 s on 4 vCPUs (Intel Xeon).", "phonopy, phonon density of states from given force constants (18 atoms): 2 s on 4 vCPUs (Intel Xeon).", "phonopy, phonon dispersion from given force constants (18 atoms): 2 s on 4 vCPUs (Intel Xeon).", "Together these used 6.4 vCPU-hours."]}}